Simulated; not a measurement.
{"formula": "Co3Sn5Ge", "space_group": "C2/m", "property": "Mössbauer parameters", "of": {"nucleus": "119Sn"}, "method": {"name": "r²SCAN", "program": "dft", "known_error": "In our tests its isomer shifts missed 27 measured ones by 0.12 mm/s on average, and its splittings were typically a quarter off, and too large for tin(II)."}, "notes": ["The parameters are for atoms at rest. Velocities are for the γ ray of 23.87 keV. The splitting has the sign of eQVzz, for the excited level's tabulated quadrupole moment Q of −132 mb (Stone, IAEA, INDC(NDS)-0833, 2021). A site's number counts its element's sites in the structure's order.", "The hyperfine field rests on the calculated magnetic order, leaves out its orbital and dipolar parts, and isn't given as a value. At Sb in Pd₂MnSb it was 15% too large (Phys. Rev. C 13, OSTI 7362589).", "The isomer shift is against CaSnO₃ or SnO₂, from the density at the nucleus by a straight line that is fitted to the measured shifts of 27 sites. How well it ranks similar crystals hasn't been tested.", "Spin–orbit coupling is left out, which can move the gradients at and beside Sn. In our tests it moved some heavy elements' by next to nothing, and Bi's in Bi₂Se₃ by over half.", "The gradients are those of the magnetic state, whose order, uneven filling of the orbitals or slight distortion can give a site a gradient or an asymmetry that the structure's symmetry forbids.", "Where the asymmetry is near 1, the signs and Vzz's axis say little.", "The remaining notes are on the crystal's structure and ground state.", "r²SCAN puts the magnetic metals Cr, Fe and Co too low in energy beside many of their compounds, so one that has been made can seem unstable, most of all where that element is among its competing phases. r²SCAN puts grey tin, the reference for Sn, about 0.1 eV per atom too far below white tin, the metal (against the real difference in Mehl et al., arXiv:2010.07168). So a metal's formation energy can be about 0.1 eV too high for each Sn atom, as our fit to measured intermetallics also finds, with a wide scatter. That changes its energy above the hull only where elemental Sn is a competing phase.", "r²SCAN can give a metal moments that are too large, or that the real one lacks, and can choose the wrong order."], "structure": {"cell": {"a": 10.832, "b": 8.729, "c": 9.088, "beta": 120.25}, "sites": [["Co", "2a", 0, 0, 0], ["Co", "2c", 0, 0, 0.5], ["Co", "4i", 0.3016, 0, 0.3151], ["Co", "4i", 0.3372, 0, 0.8264], ["Sn", "4g", 0, 0.2841, 0], ["Sn", "4i", 0.2337, 0, 0.0115], ["Sn", "4i", 0.4413, 0, 0.6358], ["Sn", "8j", 0.1732, 0.2178, 0.6601], ["Ge", "4i", 0.0853, 0, 0.3042]], "relaxed_in": "r²SCAN", "starting_structure": "a calculated one from the Alexandria database"}, "values": {"sites": {"Sn1": {"isomer_shift_mm_per_s": 2.3, "quadrupole_splitting_mm_per_s": 2.99, "Vzz_1e21_V_per_m2": -32.2, "asymmetry": 0.87, "Vzz_axis": "along b (towards a neighbouring Co)", "contact_hyperfine_field_T": null}, "Sn2": {"isomer_shift_mm_per_s": 2.24, "quadrupole_splitting_mm_per_s": 3.28, "Vzz_1e21_V_per_m2": -36.2, "asymmetry": 0.76, "Vzz_axis": "towards a neighbouring Co", "contact_hyperfine_field_T": null}, "Sn3": {"isomer_shift_mm_per_s": 2.18, "quadrupole_splitting_mm_per_s": -2.81, "Vzz_1e21_V_per_m2": 32.4, "asymmetry": 0.53, "Vzz_axis": "along b", "contact_hyperfine_field_T": null}, "Sn4": {"isomer_shift_mm_per_s": 2.24, "quadrupole_splitting_mm_per_s": 3.09, "Vzz_1e21_V_per_m2": -32.6, "asymmetry": 0.95, "Vzz_axis": "along b (towards a neighbouring Co)", "contact_hyperfine_field_T": null}}, "mean_isomer_shift_mm_per_s": 2.24}, "ground_state": {"method": "r²SCAN", "program": "dft", "energy_above_hull_meV_per_atom": 110, "magnetic_order": "ferromagnetic"}, "notes_on_the_results": {"notes": ["At Sn1 the calculation gives a contact hyperfine field of +15.5 T, counted as positive along the crystal's net spin moment.", "At Sn2 the calculation gives a contact hyperfine field of +5.5 T, counted as positive along the crystal's net spin moment.", "At Sn3 the calculation gives a contact hyperfine field of +8.5 T, counted as positive along the crystal's net spin moment.", "At Sn4 the calculation gives a contact hyperfine field of +10.4 T, counted as positive along the crystal's net spin moment.", "By Löwdin's projections, Sn2's valence shell holds 1.55 s and 2.55 p electrons, of which the p orbital along the axis of Vzz holds 1.07 electrons, and the two across it 0.74 each on average; Sn3's valence shell holds 1.55 s and 2.54 p electrons, of which the p orbital along the axis of Vzz holds 0.67 electrons, and the two across it 0.93 each on average; Sn4's valence shell holds 1.56 s and 2.53 p electrons, of which the p orbital along the axis of Vzz holds 1.04 electrons, and the two across it 0.75 each on average. These counts move charge from anions to cations, so they compare only between sites with like neighbours, and to about 0.03 electron. In our tests such counts followed large changes of a gradient, but not always those of about 10%. In a few test crystals an s electron was worth about +3.6 mm/s of shift, and a p electron −0.4."]}, "run_times": {"this_property": ["r²SCAN single point with electric field gradients, 2 runs (18 atoms, spin-polarised): 3.8 min (245 k-points) and 5.7 min (567 k-points) on 16 vCPUs (AMD EPYC).", "r²SCAN single point (18 atoms, 384 k-points, spin-polarised): 4.5 min on 16 vCPUs (AMD EPYC).", "Together these used 3.7 vCPU-hours."]}}